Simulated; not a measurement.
{"formula": "GdPoAt", "space_group": "Pmmn", "property": "orbital make-up of the electronic states", "method": {"name": "r²SCAN+rVV10, with Löwdin's projections of the states", "program": "our DFT code", "known_error": "In our tests on 61 crystals, our DFT code and VASP agreed within 0.05 eV on a centre and 1 point on a share nine times in ten, but another choice of orbitals often changes a share by 10 to 60% of itself, and typically moves a centre by 0.1 eV, or by 0.3 for an early metal's d and 0.7 for a metal's p."}, "notes": ["Our DFT code projects the states on free atoms' orbitals, made orthogonal by Löwdin's method, and our own script averages over energy, so counts and shares are approximate.", "A shell's centre is the mean energy of the middle 80% of its filled states, over all its element's atoms, and its marks are the means around their 10% and 90% points. Its count includes its share of the bonds, so a formally empty shell has one too.", "r²SCAN puts Gd's filled 4f states about 3 eV too high, and its empty ones too low.", "Energies are from the valence-band top, and states are counted down to −12 eV, or −17 for Gd 5d, Po 6p and At 6p. A shell may have gaps between its marks, so its centre is a mean and needn't be a level. Weight in a distant band can pull a mark far out, and the centre too.", "The shares of the highest filled and the lowest empty state are means over any states that are degenerate with them. Those within 0.3 eV can differ, since a flatter band nearby can outweigh that state.", "The rest of the states lies in shells that aren't named, such as most elements' outer s, or in no orbital, as between the atoms. Most metals' empty p shells aren't projected on, so their neighbours' counts and shares take in part of that weight.", "The d shell of Gd is wide enough to take in part of the neighbours' states, so its weight in the filled states can be too high.", "These states are calculated without spin–orbit coupling, which would split At 6p, Gd 4f and Po 6p, and could mix or swap the make-up of the band edges.", "The remaining notes are on the crystal's structure and ground state.", "Nearly all the compounds of At and Po from which the hull is built are copies of like elements' compounds, so a missing competing phase is likelier than usual.", "Spin–orbit coupling, left out unless a result names it, is strong in At. In our r²SCAN tests it raised four astatides' formation energies by 0.2 eV per At atom, lowered KAtF₄'s by as much, and narrowed the astatides' gaps by up to 0.9 eV.", "The ground state's band edges weren't searched for again with spin–orbit coupling, so its gap with that may be too wide. The ground state's two gaps alone don't show whether spin–orbit coupling has inverted the bands.", "Without spin–orbit coupling, the gap in r²SCAN+rVV10 of a compound of Pb, Bi or Po can be far wider than the real one, as it is in PbTe and Bi₂Te₃.", "With spin–orbit coupling a gap in r²SCAN+rVV10 is usually too narrow, unless the bands are inverted, so it needn't be nearer the real one than the gap without.", "r²SCAN+rVV10 can choose the wrong magnetic order, or give one to a crystal that really has none."], "caution": "The crystal's structure or ground state is in some doubt; see the notes after the results.", "values": {"filled_shells": {"Gd 5d": {"electrons_per_atom": 1.8, "centre_eV": -2.32, "lower_mark_eV": -8.9, "upper_mark_eV": -1.0}, "Gd 4f": {"electrons_per_atom": 7.1, "centre_eV": -5.38, "lower_mark_eV": -5.4, "upper_mark_eV": -5.3}, "Po 6p": {"electrons_per_atom": 4.5, "centre_eV": -1.7, "lower_mark_eV": -3.1, "upper_mark_eV": -0.6}, "At 6p": {"electrons_per_atom": 5.2, "centre_eV": -2.09, "lower_mark_eV": -3.2, "upper_mark_eV": -0.9}}, "shares_within_0.3_eV_of_the_valence_band_top_percent": {"Po 6p": 62, "At 6p": 24, "Gd 5d": 7, "Gd 4f": 6, "the rest": 2}, "shares_within_0.3_eV_of_the_conduction_band_bottom_percent": {"Gd 4f": 76, "Gd 5d": 20, "At 6p": 1, "Po 6p": 1, "the rest": 2}, "shares_of_the_highest_filled_state_percent": {"Po 6p": 67, "At 6p": 19, "Gd 4f": 8, "Gd 5d": 5, "the rest": 1}, "shares_of_the_lowest_empty_state_percent": {"Gd 5d": 75, "Gd 4f": 13, "Po 6p": 6, "At 6p": 3, "the rest": 3}}, "structure": {"origin_choice": 2, "cell": {"a": 4.435, "b": 6.303, "c": 8.859}, "sites": [["Gd", "2a", 0.25, 0.25, 0.1311], ["Po", "2b", 0.25, 0.75, 0.1269], ["At", "2b", 0.25, 0.75, 0.6157]], "relaxed_in": "r²SCAN+rVV10", "starting_structure": "a guess, made by putting other elements into another crystal's structure, with its cell estimated from like compounds, by learned potentials and a fit to DFT's volumes"}, "ground_state": {"method": "r²SCAN+rVV10", "program": "our DFT code", "energy_above_hull_meV_per_atom": 5, "magnetic_order": "antiferromagnetic"}, "notes_on_the_results": {"notes": ["The remaining notes are on the crystal's structure and ground state.", "The crystal's relaxation moved far from the starting structure."]}, "run_times": {"this_property": ["Our DFT code, r²SCAN+rVV10 single point with density of states (12 atoms, 48 k-points, 448-point k-mesh for the density of states, spin-polarised): 1.8 min on 16 vCPUs (Intel Xeon)."]}}